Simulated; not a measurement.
{"series": "H adatoms on faces of W", "what_changes": "the face", "about": "These values are gathered from the members' own records, and the series may have further members that aren't given here. A pair of members is compared in the methods that have both. The methods disagree on it if two put it in opposite orders, each by more than any stated margin, and it's otherwise too close to tell if one is within that margin. Signs are counted likewise. A percentage is null where the mean size is within the margin. Agreement between methods doesn't show that they're right.", "quantities": [{"quantity": "barrier for hopping, in the easiest direction, in eV", "methods_and_checks": ["Plane-wave PAW in the DFT code. Sites and paths were searched on a learned potential that was corrected to each member's first method, and were converged in every semilocal one, while any hybrid's values are single points. A barrier for hopping is the highest saddle on the lowest route that was found from the adatom's lowest site to a copy of it, less that site's energy. On flat faces, mostly of metals, r²SCAN+rVV10's barriers have a median error of 26% against 87 measurements, which misses our mark of 20%."], "members": [{"member": "W(100)", "note": "Its own record lists a doubt.", "r²SCAN+rVV10": 0.425, "PBEsol": 0.421, "RPBE": 0.41}, {"member": "W(110)", "r²SCAN+rVV10": 0.099, "PBEsol": 0.092, "RPBE": 0.064}, {"member": "W(211)", "note": "Its own record lists a doubt.", "PBEsol": 0.591, "r²SCAN+rVV10": 0.743, "RPBE": 0.671}], "agreement": {"margin": 0.02, "all methods": {"on_each_member's_sign": {"agree": 3, "disagree": 0}, "on_each_pair's_order": {"agree": 3, "disagree": 0}}, "PBEsol against r²SCAN+rVV10": {"on_each_member's_sign": {"agree": 3, "disagree": 0}, "on_each_pair's_order": {"agree": 3, "disagree": 0}, "mean_difference": -0.0543, "mean_absolute_difference_as_percent_of_the_mean_size": 12.9, "mean_absolute_difference_in_changes_between_members_as_percent_of_their_mean_size": 23.0}, "RPBE against r²SCAN+rVV10": {"on_each_member's_sign": {"agree": 3, "disagree": 0}, "on_each_pair's_order": {"agree": 3, "disagree": 0}, "mean_difference": -0.0407, "mean_absolute_difference_as_percent_of_the_mean_size": 9.6, "mean_absolute_difference_in_changes_between_members_as_percent_of_their_mean_size": 8.9}}}, {"quantity": "barrier for hopping, in any other direction, in eV", "methods_and_checks": ["Plane-wave PAW in the DFT code. Sites and paths were searched on a learned potential that was corrected to each member's first method, and were converged in every semilocal one, while any hybrid's values are single points. A barrier for hopping is the highest saddle on the lowest route that was found from the adatom's lowest site to a copy of it, less that site's energy. On flat faces, mostly of metals, r²SCAN+rVV10's barriers have a median error of 26% against 87 measurements, which misses our mark of 20%."], "members": [{"member": "W(100)", "note": "Its own record lists a doubt.", "r²SCAN+rVV10": 0.643, "PBEsol": 0.523, "RPBE": 0.638}, {"member": "W(110)", "r²SCAN+rVV10": 0.239, "PBEsol": 0.223, "RPBE": 0.234}, {"member": "W(211)", "note": "Its own record lists a doubt.", "PBEsol": 0.713, "r²SCAN+rVV10": 0.859, "RPBE": 0.802}], "agreement": {"margin": 0.02, "all methods": {"on_each_member's_sign": {"agree": 3, "disagree": 0}, "on_each_pair's_order": {"agree": 3, "disagree": 0}}, "PBEsol against r²SCAN+rVV10": {"on_each_member's_sign": {"agree": 3, "disagree": 0}, "on_each_pair's_order": {"agree": 3, "disagree": 0}, "mean_difference": -0.094, "mean_absolute_difference_as_percent_of_the_mean_size": 16.2, "mean_absolute_difference_in_changes_between_members_as_percent_of_their_mean_size": 21.0}, "RPBE against r²SCAN+rVV10": {"on_each_member's_sign": {"agree": 3, "disagree": 0}, "on_each_pair's_order": {"agree": 3, "disagree": 0}, "mean_difference": -0.0223, "mean_absolute_difference_as_percent_of_the_mean_size": 3.8, "mean_absolute_difference_in_changes_between_members_as_percent_of_their_mean_size": 8.4}}}, {"quantity": "adsorption energy, in eV", "methods_and_checks": ["Plane-wave PAW in the DFT code. Sites and paths were searched on a learned potential that was corrected to each member's first method, and were converged in every semilocal one, while any hybrid's values are single points. An adsorption energy is from the clean slab and the free atom, and is negative where the atom binds. Against 26 measured adsorption energies of metal atoms, nearly all on metals, r²SCAN+rVV10's median error is 26% (0.53 eV; always guessing the measured median gives 15%), and it binds too strongly in 21. That misses our mark of 10%."], "members": [{"member": "W(100)", "note": "Its own record lists a doubt.", "r²SCAN+rVV10": -3.364, "PBEsol": -3.314, "RPBE": -3.09}, {"member": "W(110)", "r²SCAN+rVV10": -3.219, "PBEsol": -3.219, "RPBE": -2.935}, {"member": "W(211)", "note": "Its own record lists a doubt.", "PBEsol": -3.429, "r²SCAN+rVV10": -3.497, "RPBE": -3.205}], "agreement": {"margin": 0.02, "all methods": {"on_each_member's_sign": {"agree": 3, "disagree": 0}, "on_each_pair's_order": {"agree": 3, "disagree": 0}}, "PBEsol against r²SCAN+rVV10": {"on_each_member's_sign": {"agree": 3, "disagree": 0}, "on_each_pair's_order": {"agree": 3, "disagree": 0}, "mean_difference": 0.0393, "mean_absolute_difference_as_percent_of_the_mean_size": 1.2, "mean_absolute_difference_in_changes_between_members_as_percent_of_their_mean_size": 24.5}, "RPBE against r²SCAN+rVV10": {"on_each_member's_sign": {"agree": 3, "disagree": 0}, "on_each_pair's_order": {"agree": 3, "disagree": 0}, "mean_difference": 0.283, "mean_absolute_difference_as_percent_of_the_mean_size": 8.4, "mean_absolute_difference_in_changes_between_members_as_percent_of_their_mean_size": 6.5}}}]}